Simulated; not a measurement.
{"material": "amorphous Si₈₁Zr₁₉ oxide", "family": "silicate glasses and oxynitrides", "design": {"base": "Si", "second": "Zr", "second_percent": 19, "third": null, "third_percent": 0, "fourth": null, "fourth_percent": 0, "nitrogen": 0}, "nominal_atomic_percent": {"O": 66.67, "Si": 27.0, "Zr": 6.33}, "method": "One cell of this glass, which learned potentials quenched from the melt and DFT then relaxed. One cell's values scatter about the glass's. Springs kept the hot anions from pairing. So fast a quench leaves more disorder than a real glass has, and the composition may really crystallise or unmix. VASP then calculated the cells in r²SCAN+rVV10 at one k-point, without spin. A learned potential proposes how the ions follow a strain or a field, and directions in which it slides are pinned. That can leave one cell's modulus a fifth too high. The moduli are Voigt's averages, an upper bound. Neighbours are counted within 1.32 times the cation's usual distance to its three nearest anions, and their means are over the cations. The mean bond length averages each kind of bond's median. The formation energy is from the elements' crystals and molecules, with no correction. The electrons' responses are plain r²SCAN's. The spectrum is of independent electrons on a finer mesh, with the empty bands raised by HSE06's shift. Tauc's line is fitted where α is 30,000 to 200,000 per cm, and no gap is given where it ends well below the cells' lowest transitions. The index is at 633 nm, from ε∞ in a finite field, with that spectrum's dispersion.", "check_against_measurements": {"summary": "Against measurements on dense films and bulk glasses of oxides and oxynitrides, this method's mean error, and its root-mean-square error in a change, were: density 1% low and 5% (45 cases); Young's modulus 18% low and 21% (29 cases); index 1% high and 3% (34 cases); dielectric constant κ 3% low and 37% (76 cases); Tauc gap 13% low and 23% (31 cases, and 1 with no value). Over amorphous materials of all sorts, they were 1% high and 2% for 50 bond lengths, and 1% high and 13% for 53 coordination numbers. No formation energy or thermal conductivity was compared.", "properties": {"density": {"bar": "met", "least_change_taken_as_resolved": "12%"}, "Young's modulus": {"bar": "missed, with an error in a change of 21% (23% among films), against a bar of 11% and 64% for predicting no change", "least_change_taken_as_resolved": "26%"}, "refractive index": {"bar": "missed, with an error in a change of 4.1% among films, against a bar of 3.5% and 19% for predicting no change", "least_change_taken_as_resolved": "7%"}, "dielectric constant κ": {"bar": "missed, with an error in a change of 37% (45% among films), against a bar of 15% and 90% for predicting no change", "least_change_taken_as_resolved": "57%"}, "Tauc gap": {"bar": "missed, with an error in a change of 23%, against a bar of 9% and 39% for predicting no change", "least_change_taken_as_resolved": "26%"}, "mean bond length": {"bar": "missed, with an error in a change of 2.7% among films, against a bar of 2% and 22% for predicting no change", "least_change_taken_as_resolved": "4%"}, "mean coordination number": {"bar": "missed, with an error in a change of 13% (15% among films), against a bar of 10% and 69% for predicting no change", "least_change_taken_as_resolved": "17%"}}}, "atoms_in_the_cell": {"O": 66, "Si": 27, "Zr": 6}, "density_g_per_cm3": 2.708, "youngs_modulus_gpa": 53.907, "mean_coordination": 4.091, "mean_bond_length_angstrom": 1.693, "formation_energy_ev_per_atom": -3.076, "static_dielectric_constant": 5.402, "refractive_index": 1.573, "tauc_gap_ev": 6.043, "bulk_modulus_gpa": 37.457, "shear_modulus_gpa": 21.389, "electronic_dielectric_constant": 2.436, "hse06_gap_between_levels_at_gamma_ev": 5.814, "failures": [], "structure_from_the_learned_potential": {"cubic_cell_side_angstrom": 11.36, "positions_angstrom": {"O": [[2.746, 8.356, 6.43], [5.156, 2.608, 9.475], [9.711, 3.22, 7.816], [0.808, 11.082, 9.401], [0.125, 5.123, 3.507], [4.054, 6.134, 6.364], [5.946, 1.946, 7.179], [6.661, 6.681, 7.156], [10.707, 4.786, 5.949], [8.805, 9.737, 2.893], [4.375, 10.508, 6.581], [5.521, 4.54, 7.79], [8.533, 8.493, 0.123], [8.001, 0.906, 2.548], [1.352, 7.265, 10.502], [1.55, 6.163, 5.503], [1.863, 10.525, 2.8], [10.375, 9.326, 9.895], [9.674, 6.265, 11.165], [6.06, 8.747, 2.31], [6.357, 11.238, 4.395], [2.406, 8.89, 0.847], [0.968, 3.21, 7.396], [8.236, 1.724, 9.445], [11.351, 4.551, 0.9], [8.689, 0.904, 5.027], [5.632, 8.18, 4.805], [2.118, 2.008, 9.439], [3.763, 2.692, 1.141], [7.194, 10.758, 7.44], [11.15, 8.741, 0.889], [10.817, 10.726, 4.987], [3.475, 2.955, 7.396], [6.708, 4.416, 2.661], [7.362, 6.393, 1.099], [2.045, 0.679, 7.136], [3.394, 9.566, 9.216], [2.239, 2.133, 3.199], [10.595, 7.282, 4.741], [6.936, 10.671, 0.933], [0.625, 9.265, 7.66], [5.719, 8.514, 8.642], [7.357, 6.696, 9.833], [5.238, 8.899, 11.167], [5.548, 10.984, 9.722], [6.081, 4.884, 5.23], [10.729, 1.213, 3.226], [4.281, 10.524, 1.622], [10.849, 1.833, 9.745], [9.803, 10.681, 7.844], [5.307, 4.95, 0.442], [9.435, 3.833, 10.44], [5.153, 6.42, 2.701], [2.345, 4.551, 2.193], [2.022, 6.357, 8.084], [1.086, 1.084, 0.351], [6.707, 2.481, 4.317], [2.781, 4.988, 10.207], [0.212, 5.126, 9.667], [4.396, 3.586, 3.625], [9.521, 10.817, 0.679], [10.856, 2.086, 5.686], [3.581, 8.512, 3.19], [1.141, 6.779, 1.755], [8.412, 9.309, 5.832], [8.306, 8.474, 8.244]], "Si": [[10.53, 4.928, 10.896], [11.1, 10.079, 8.678], [2.576, 6.786, 6.603], [9.907, 9.351, 0.056], [7.399, 1.065, 4.059], [2.126, 2.139, 7.76], [5.639, 9.753, 1.131], [6.118, 5.571, 1.695], [0.884, 5.231, 2.094], [3.019, 9.622, 2.152], [7.001, 7.532, 8.495], [1.626, 5.945, 9.579], [8.306, 10.863, 1.793], [0.888, 1.17, 10.13], [4.918, 9.493, 9.686], [10.289, 0.911, 4.758], [8.527, 9.821, 7.383], [3.222, 3.24, 2.58], [8.203, 6.932, 11.209], [4.993, 3.036, 7.872], [5.556, 5.621, 6.575], [9.542, 2.655, 9.33], [10.883, 3.352, 6.692], [1.165, 7.904, 0.609], [0.057, 5.878, 4.953], [5.956, 3.855, 3.982], [5.095, 7.919, 3.316]], "Zr": [[5.952, 9.918, 5.777], [2.551, 10.048, 7.476], [4.111, 3.73, 10.886], [6.606, 0.926, 8.74], [1.058, 0.88, 2.306], [9.835, 9.112, 4.458]]}}, "structure_relaxed_by_dft": {"cubic_cell_side_angstrom": 11.314, "positions_angstrom": {"O": [[2.725, 8.324, 6.325], [5.146, 2.615, 9.438], [9.656, 3.179, 7.802], [0.817, 11.064, 9.366], [0.121, 5.065, 3.474], [4.058, 6.112, 6.347], [5.953, 1.935, 7.149], [6.671, 6.69, 7.097], [10.659, 4.749, 5.932], [8.769, 9.729, 2.874], [4.397, 10.465, 6.593], [5.562, 4.536, 7.737], [8.468, 8.488, 0.106], [7.954, 0.941, 2.544], [1.32, 7.257, 10.438], [1.568, 6.092, 5.447], [1.839, 10.467, 2.849], [10.336, 9.306, 9.851], [9.646, 6.269, 11.149], [6.036, 8.709, 2.312], [6.316, 11.166, 4.355], [2.375, 8.879, 0.842], [0.968, 3.204, 7.395], [8.225, 1.655, 9.457], [11.314, 4.504, 0.864], [8.635, 0.871, 5.04], [5.608, 8.108, 4.8], [2.163, 2.016, 9.42], [3.754, 2.628, 1.159], [7.167, 10.716, 7.422], [11.082, 8.722, 0.899], [10.778, 10.661, 4.998], [3.488, 2.972, 7.357], [6.672, 4.36, 2.61], [7.316, 6.369, 1.089], [2.057, 0.69, 7.102], [3.351, 9.468, 9.154], [2.19, 2.139, 3.229], [10.562, 7.226, 4.729], [6.893, 10.651, 0.927], [0.626, 9.22, 7.624], [5.716, 8.489, 8.606], [7.345, 6.66, 9.779], [5.204, 8.851, 11.13], [5.462, 10.949, 9.684], [6.086, 4.903, 5.173], [10.638, 1.185, 3.22], [4.253, 10.495, 1.636], [10.846, 1.887, 9.762], [9.786, 10.68, 7.8], [5.246, 4.916, 0.408], [9.345, 3.84, 10.399], [5.114, 6.369, 2.676], [2.349, 4.523, 2.147], [2.007, 6.354, 8.026], [1.141, 1.069, 0.377], [6.676, 2.473, 4.342], [2.732, 4.967, 10.157], [0.171, 5.125, 9.591], [4.37, 3.573, 3.632], [9.476, 10.816, 0.662], [10.82, 2.054, 5.687], [3.557, 8.456, 3.177], [1.126, 6.744, 1.728], [8.385, 9.28, 5.797], [8.309, 8.46, 8.216]], "Si": [[10.467, 4.916, 10.839], [11.071, 10.056, 8.641], [2.573, 6.752, 6.544], [9.849, 9.339, 0.052], [7.353, 1.056, 4.058], [2.146, 2.15, 7.735], [5.606, 9.717, 1.135], [6.072, 5.526, 1.658], [0.882, 5.192, 2.061], [2.994, 9.583, 2.158], [7.004, 7.516, 8.451], [1.592, 5.935, 9.515], [8.265, 10.859, 1.781], [0.921, 1.185, 10.113], [4.873, 9.438, 9.646], [10.234, 0.887, 4.764], [8.515, 9.805, 7.347], [3.204, 3.21, 2.584], [8.166, 6.918, 11.165], [5.01, 3.043, 7.83], [5.572, 5.624, 6.526], [9.498, 2.633, 9.325], [10.836, 3.325, 6.689], [1.142, 7.885, 0.595], [0.063, 5.816, 4.921], [5.939, 3.84, 3.958], [5.069, 7.863, 3.304]], "Zr": [[5.957, 9.85, 5.755], [2.55, 9.996, 7.407], [4.037, 3.672, 10.841], [6.572, 0.915, 8.729], [1.035, 0.864, 2.33], [9.81, 9.054, 4.418]]}}, "run_times": ["melt and quench on the learned potential PET-MAD-S 1.6, 6 runs (99 to 102 atoms): 9,309 to 10,165 s each on 4 vCPUs (AMD EPYC).", "r²SCAN+rVV10 relaxation in VASP, 6 runs (99 to 102 atoms): 240 to 443 s each on 16 vCPUs (AMD EPYC, Intel Xeon).", "r²SCAN response to a field in VASP, 4 runs (99 to 102 atoms): 1,041 to 1,680 s each on 16 vCPUs (AMD EPYC, Intel Xeon).", "r²SCAN response to a field in VASP (again, by damped steps, as the Born charges had missed their sum rule), 4 runs (99 to 102 atoms): 1,041 to 1,301 s each on 16 vCPUs (Intel Xeon).", "r²SCAN+rVV10 force constants in VASP, 4 runs (99 to 102 atoms): 259 to 589 s each on 16 vCPUs (AMD EPYC, Intel Xeon).", "r²SCAN+rVV10 elastic constants in VASP, 6 runs (99 to 102 atoms): 603 to 950 s each on 16 vCPUs (Intel Xeon).", "HSE06 levels in VASP, 4 runs (99 to 102 atoms): 132 to 212 s each on 16 vCPUs (AMD EPYC, Intel Xeon).", "r²SCAN optical spectrum in VASP, 4 runs (99 to 102 atoms): 430 to 638 s each on 16 vCPUs (Intel Xeon)."]}